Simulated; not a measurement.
{"material": "amorphous SiO₂/largely crystalline HfO₂ with an oxide layer of 75% Al and 25% Ti", "family": "dipole layers between amorphous silica and largely crystalline hafnia", "design": {"dopant": "Al", "codopant": "Ti", "share": 25}, "added_cations_1e14_per_cm2": {"Al": 5.44, "Ti": 1.81}, "method": "Learned potentials made this structure. NEP89 quenched the two films, and PET-MAD relaxed them, and then, with every mass set to 25 u, melted the middle of the stack at 5000 K, held it at 3200 K for 4.5 ps, cooled it to 1400 K in 9 ps and then to 100 K, and relaxed it. r²SCAN at 500 eV (PAW, Γ point, dipole correction) then relaxed it for up to 12 steps, towards 0.12 eV/Å. Atoms tagged 0 stayed where the potentials put them, and those tagged 2 moved as one body. The undoped stacks' and crystalline oxides' values were calculated beforehand in the DFT code, with the same PAW files. A threshold shift is the vacuum step of a blank, which is the same stack with a layer of HfO₂, less this stack's.", "check_against_measurements": "This method missed its check: for six elements, differences between mean shifts were 0.32 V off, where 0.25 was allowed and predicting no change gives 0.44. That supports a large change's direction, and not its size. The other quantities are unchecked. Measured with Al alone, in other stacks: +40 mV for each 10¹⁴/cm² (Suarez-Segovia et al., IEEE Electron Device Letters), and +0.12 V for 0.56 nm of its oxide (Zheng et al., IEEE Transactions on Electron Devices, 2022). Measured with Ti alone, in other stacks: about +0.25 V for 1 nm of its oxide (Maeng et al., Applied Physics Letters 96, 082905, 2010).", "limits": "There is no silicon channel, gate metal or fixed charge, and the layer was put at the interface by hand. The potentials have no explicit long-range electrostatics. PET-MAD's energies favour large dipoles more than r²SCAN's do, so it probably exaggerates differences between layers. The slab's free faces can set its gap. The melt's height is fixed by an assumed volume for each oxide, which the added thickness mostly repeats.", "note": "This is one small glass. Its step scatters from glass to glass by 0.6 to 1.2 V, depending on the layer, so only the mean of many is a prediction. A state's shares are as the DFT code divides it among the atoms, and another division would give other shares.", "zero_of_the_shifts": "The blank only adds HfO₂ to HfO₂, which should shift nothing, yet its vacuum step lies 0.26 ± 0.05 V from that of the stack with no layer, for an unknown cause. So the zero of these shifts is unsure by about that much, and those from the blank were mostly more negative than the measured ones.", "threshold_shift_of_all_cells_V": {"mean": 0.167, "standard_error": 0.069, "cells": 128, "mean_from_the_stack_with_no_layer": 0.431}, "r2SCAN": {"vacuum_step_hafnia_less_silica_eV": -3.263, "slab_gap_eV": 2.642, "highest_filled_state_shares": {"Si": 0.02, "O": 0.95, "Hf": 0.0, "Al": 0.02, "Ti": 0.0}, "lowest_empty_state_shares": {"Si": 0.01, "O": 0.19, "Hf": 0.02, "Al": 0.01, "Ti": 0.77}, "threshold_shift_V": 0.958, "largest_force_left_eV_per_angstrom": 0.108, "dopants": {"Al": {"effective_coordination_number": 3.87, "oxygen_bond_angstrom": 1.773, "share_of_its_oxygens_on_Si": 0.57, "share_of_its_oxygens_on_Hf": 0.33}, "Ti": {"effective_coordination_number": 4.46, "oxygen_bond_angstrom": 1.869, "share_of_its_oxygens_on_Si": 0.5, "share_of_its_oxygens_on_Hf": 0.5}}, "Si_O_Si_bridges": 39, "oxygens_on_one_Si": 18, "O_O_bonds": 0}, "structure_from_the_learned_potentials": {"cell_angstrom": [10.5, 10.5, 29.0], "elements": "Si O Si Si Si O O Si O O Si O O O O O Si O Si O O O O Si O Si Si O O O O Si O O O Si Si Si O O O Si Si Si Si O Si O O O O O O Si O O Si O O O O O O O O O Si O O Si O O Hf Hf O O O O Hf O Hf O O O O O O O Hf O O O O Hf Hf O O O Hf Hf O O Hf Hf O O O Hf O O O O O O O Hf Hf O Hf O O O O O O O O Hf O Hf O Hf Hf O O Hf O Hf O Hf O Hf Hf O Al O O O O O O O O Al Ti Al O O Ti Al Al O Al O O", "tags": "000101000001100001110101011000110100001110110110101011000011010011101011212221211122111211212222122122212211221122212211112211121211211221221111111111111111111111111", "positions_angstrom": [[4.517, 4.554, 6.342], [3.075, 4.313, 7.035], [4.161, 9.939, 6.359], [4.14, 1.584, 11.823], [8.043, 7.101, 6.425], [4.196, 0.77, 10.4], [4.951, 3.144, 5.686], [3.866, 0.668, 8.84], [1.1, 3.578, 8.702], [8.564, 9.489, 8.791], [5.426, 1.963, 6.703], [8.196, 9.698, 11.584], [8.078, 10.26, 14.138], [9.339, 2.092, 8.43], [1.422, 2.11, 6.595], [8.844, 5.83, 5.828], [1.598, 0.598, 7.176], [3.218, 0.088, 15.913], [0.781, 10.004, 11.705], [5.578, 2.327, 11.931], [9.036, 8.365, 6.487], [2.89, 2.605, 12.016], [6.899, 2.22, 7.268], [8.496, 5.437, 15.989], [2.257, 0.732, 8.654], [7.1, 6.304, 10.782], [8.856, 8.948, 10.294], [7.51, 6.721, 7.922], [4.508, 1.939, 8.056], [8.569, 0.456, 6.534], [9.221, 5.538, 12.258], [9.672, 6.573, 13.364], [5.689, 4.797, 7.449], [4.045, 5.118, 19.432], [2.621, 10.382, 6.14], [6.006, 6.187, 8.221], [9.541, 4.578, 6.544], [8.461, 1.982, 7.049], [1.696, 1.653, 14.287], [5.81, 6.351, 9.79], [4.929, 6.57, 14.448], [9.264, 9.726, 7.323], [1.469, 2.252, 12.794], [2.598, 9.129, 15.631], [1.624, 3.633, 7.149], [10.454, 9.244, 10.49], [8.828, 9.394, 13.066], [5.227, 0.574, 5.888], [6.429, 6.403, 12.254], [0.638, 4.596, 6.285], [0.665, 3.637, 13.098], [5.017, 7.252, 7.5], [8.673, 7.808, 13.482], [5.063, 7.032, 12.822], [9.304, 4.631, 8.177], [4.519, 5.859, 5.351], [5.155, 7.275, 5.874], [0.322, 10.137, 7.368], [7.6, 4.777, 10.571], [2.262, 9.416, 11.659], [6.736, 7.377, 5.49], [2.697, 8.538, 14.107], [4.384, 8.617, 5.453], [4.37, 9.854, 7.999], [3.612, 6.563, 12.299], [9.796, 3.473, 10.644], [8.701, 4.168, 11.604], [8.979, 3.137, 6.027], [0.71, 6.83, 13.158], [10.008, 3.449, 9.062], [0.776, 1.149, 11.785], [8.05, 3.245, 12.747], [3.721, 2.842, 22.129], [2.068, 6.086, 19.582], [8.964, 1.431, 21.643], [3.723, 1.469, 23.603], [1.974, 3.96, 21.826], [5.595, 7.547, 18.041], [0.222, 2.845, 22.124], [3.713, 2.275, 19.792], [5.634, 1.363, 19.569], [7.357, 5.36, 19.409], [5.47, 1.431, 21.643], [3.719, 6.729, 23.574], [3.547, 3.196, 15.845], [0.12, 7.93, 19.999], [7.196, 2.561, 20.07], [1.976, 9.216, 21.815], [5.679, 6.28, 19.631], [5.36, 4.07, 14.016], [7.222, 4.29, 23.647], [9.274, 5.529, 17.435], [3.718, 4.287, 23.649], [0.225, 8.099, 22.095], [5.47, 5.438, 23.213], [8.97, 3.956, 21.832], [5.597, 2.579, 17.886], [3.728, 9.525, 23.633], [8.975, 0.175, 23.221], [0.432, 8.917, 18.203], [5.47, 3.957, 21.837], [0.224, 4.29, 23.642], [7.224, 8.096, 22.099], [3.776, 3.727, 17.819], [0.221, 6.729, 23.567], [5.467, 6.684, 21.621], [1.125, 9.056, 16.309], [8.951, 6.617, 19.413], [5.479, 9.214, 21.818], [1.974, 6.689, 21.617], [2.276, 9.941, 18.939], [0.093, 5.377, 19.582], [7.219, 1.471, 23.604], [0.226, 9.527, 23.633], [0.224, 1.47, 23.594], [8.918, 1.45, 19.559], [3.726, 8.097, 22.096], [7.219, 6.73, 23.575], [7.221, 2.42, 16.727], [3.795, 7.658, 20.023], [7.212, 7.905, 19.962], [8.907, 2.631, 17.915], [8.966, 6.686, 21.618], [7.228, 9.526, 23.638], [0.471, 3.775, 16.1], [2.146, 2.029, 17.587], [5.132, 10.138, 18.611], [1.973, 5.438, 23.206], [7.567, 0.394, 16.952], [7.219, 2.843, 22.13], [0.25, 2.617, 19.887], [7.069, 9.16, 18.144], [8.971, 5.437, 23.208], [1.94, 7.441, 18.209], [7.293, 6.505, 15.984], [5.477, 0.175, 23.222], [1.978, 1.433, 21.641], [0.046, 3.961, 17.974], [8.974, 9.214, 21.816], [1.977, 0.175, 23.219], [10.421, 0.247, 18.923], [1.825, 1.315, 19.396], [3.717, 8.702, 18.334], [7.415, 0.102, 19.54], [2.549, 1.713, 15.774], [10.424, 9.63, 13.051], [9.668, 5.701, 14.813], [8.238, 7.431, 10.447], [7.851, 3.987, 15.733], [6.262, 8.928, 16.061], [8.945, 8.261, 17.999], [1.989, 4.541, 18.234], [5.133, 8.623, 12.74], [6.909, 10.4, 15.328], [5.567, 7.13, 16.078], [3.6, 9.444, 12.748], [4.088, 0.556, 13.053], [6.422, 1.617, 15.01], [6.405, 2.814, 13.433], [4.094, 4.757, 15.03], [2.373, 6.816, 13.477], [4.656, 5.307, 16.692], [0.83, 4.514, 14.585], [3.69, 8.126, 16.395], [2.43, 5.391, 14.593]]}, "structure_after_r2SCAN": {"cell_angstrom": [10.5, 10.5, 29.0], "elements": "Si O Si Si Si O O Si O O Si O O O O O Si O Si O O O O Si O Si Si O O O O Si O O O Si Si Si O O O Si Si Si Si O Si O O O O O O Si O O Si O O O O O O O O O Si O O Si O O Hf Hf O O O O Hf O Hf O O O O O O O Hf O O O O Hf Hf O O O Hf Hf O O Hf Hf O O O Hf O O O O O O O Hf Hf O Hf O O O O O O O O Hf O Hf O Hf Hf O O Hf O Hf O Hf O Hf Hf O Al O O O O O O O O Al Ti Al O O Ti Al Al O Al O O", "tags": "000101000001100001110101011000110100001110110110101011000011010011101011212221211122111211212222122122212211221122212211112211121211211221221111111111111111111111111", "positions_angstrom": [[4.517, 4.554, 6.342], [3.075, 4.313, 7.035], [4.161, 9.939, 6.359], [4.255, 1.502, 11.842], [8.043, 7.101, 6.425], [4.22, 0.74, 10.403], [4.951, 3.144, 5.686], [3.866, 0.668, 8.84], [1.1, 3.578, 8.702], [8.564, 9.489, 8.791], [5.426, 1.963, 6.703], [8.288, 9.528, 11.616], [8.212, 10.105, 14.142], [9.339, 2.092, 8.43], [1.422, 2.11, 6.595], [8.844, 5.83, 5.828], [1.598, 0.598, 7.176], [3.568, -0.047, 15.918], [0.903, 9.904, 11.721], [5.72, 2.195, 11.967], [9.036, 8.365, 6.487], [3.045, 2.55, 12.119], [6.899, 2.22, 7.268], [8.822, 5.296, 16.109], [2.257, 0.732, 8.654], [7.224, 6.258, 10.754], [8.949, 8.888, 10.26], [7.51, 6.721, 7.922], [4.508, 1.939, 8.056], [8.569, 0.456, 6.534], [9.369, 5.383, 12.37], [9.887, 6.424, 13.43], [5.689, 4.797, 7.449], [4.436, 4.932, 19.493], [2.621, 10.382, 6.14], [6.006, 6.187, 8.221], [9.541, 4.578, 6.544], [8.461, 1.982, 7.049], [1.917, 1.534, 14.4], [5.899, 6.312, 9.812], [5.232, 6.455, 14.511], [9.264, 9.726, 7.323], [1.652, 2.134, 12.906], [2.937, 8.99, 15.714], [1.624, 3.633, 7.149], [10.542, 9.238, 10.472], [8.955, 9.218, 13.078], [5.227, 0.574, 5.888], [6.632, 6.404, 12.258], [0.638, 4.596, 6.285], [0.839, 3.505, 13.231], [5.017, 7.252, 7.5], [8.871, 7.648, 13.565], [5.269, 6.956, 12.883], [9.304, 4.631, 8.177], [4.519, 5.859, 5.351], [5.155, 7.275, 5.874], [0.322, 10.137, 7.368], [7.693, 4.712, 10.639], [2.366, 9.259, 11.713], [6.736, 7.377, 5.49], [2.905, 8.391, 14.192], [4.384, 8.617, 5.453], [4.37, 9.854, 7.999], [3.833, 6.419, 12.399], [9.864, 3.405, 10.657], [8.791, 4.077, 11.648], [8.979, 3.137, 6.027], [0.915, 6.703, 13.177], [10.008, 3.449, 9.062], [0.963, 1.04, 11.89], [8.179, 3.107, 12.785], [4.113, 2.597, 22.253], [2.432, 5.884, 19.69], [9.356, 1.186, 21.768], [4.115, 1.225, 23.728], [2.365, 3.715, 21.951], [5.942, 7.359, 18.141], [0.614, 2.601, 22.249], [4.097, 2.064, 19.948], [6.012, 1.176, 19.673], [7.731, 5.178, 19.513], [5.861, 1.187, 21.767], [4.11, 6.485, 23.699], [3.821, 3.073, 15.918], [0.524, 7.72, 20.125], [7.581, 2.354, 20.201], [2.368, 8.972, 21.939], [6.056, 6.102, 19.739], [5.592, 3.926, 14.08], [7.613, 4.046, 23.772], [9.622, 5.38, 17.544], [4.11, 4.043, 23.774], [0.616, 7.855, 22.22], [5.861, 5.193, 23.337], [9.362, 3.712, 21.957], [5.959, 2.411, 17.995], [4.119, 9.281, 23.758], [9.366, -0.069, 23.345], [0.806, 8.735, 18.336], [5.861, 3.713, 21.962], [0.615, 4.045, 23.766], [7.616, 7.852, 22.224], [4.129, 3.553, 17.889], [0.612, 6.485, 23.691], [5.859, 6.44, 21.745], [1.499, 8.929, 16.462], [9.314, 6.436, 19.52], [5.87, 8.97, 21.942], [2.365, 6.445, 21.741], [2.661, 9.743, 19.088], [0.448, 5.191, 19.698], [7.61, 1.227, 23.729], [0.617, 9.283, 23.758], [0.615, 1.226, 23.719], [9.307, 1.26, 19.672], [4.117, 7.853, 22.221], [7.61, 6.485, 23.7], [7.571, 2.242, 16.807], [4.173, 7.454, 20.146], [7.578, 7.71, 20.082], [9.265, 2.429, 18.026], [9.357, 6.442, 21.742], [7.62, 9.282, 23.763], [0.799, 3.643, 16.233], [2.557, 1.814, 17.686], [5.499, 9.937, 18.746], [2.365, 5.193, 23.33], [7.891, 0.212, 17.01], [7.61, 2.599, 22.255], [0.631, 2.417, 20.021], [7.429, 8.978, 18.208], [9.363, 5.193, 23.332], [2.319, 7.232, 18.314], [7.612, 6.35, 16.107], [5.868, -0.069, 23.346], [2.369, 1.189, 21.766], [0.373, 3.789, 18.096], [9.365, 8.97, 21.94], [2.368, -0.069, 23.344], [10.816, 0.066, 19.04], [2.215, 1.126, 19.498], [4.083, 8.502, 18.448], [7.806, -0.074, 19.592], [2.857, 1.564, 15.835], [10.542, 9.493, 13.049], [9.967, 5.573, 14.911], [8.408, 7.333, 10.394], [8.19, 3.838, 15.876], [6.575, 8.761, 16.176], [9.318, 8.091, 18.132], [2.338, 4.3, 18.401], [5.265, 8.546, 12.82], [7.148, 10.25, 15.418], [5.869, 6.953, 16.156], [3.719, 9.335, 12.781], [4.188, 0.453, 13.054], [6.674, 1.482, 15.128], [6.567, 2.618, 13.476], [4.342, 4.634, 15.088], [2.566, 6.682, 13.537], [4.944, 5.169, 16.743], [1.079, 4.376, 14.7], [4.028, 7.993, 16.479], [2.667, 5.279, 14.679]]}, "run_times": ["melt and quench of 2 cells with the learned potential PET-MAD, 64 runs (165 atoms): 2,324 to 6,083 s each on 4 vCPUs (AMD EPYC, Intel Xeon).", "r²SCAN relaxation, 128 runs (165 atoms): 109 to 715 s each on 16 vCPUs (AMD EPYC, Intel Xeon).", "HSE06 single point, 4 runs (165 atoms): 461 to 932 s each on 16 vCPUs (AMD EPYC, Intel Xeon)."]}